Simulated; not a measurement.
{"formula": "YCo3Cu2", "space_group": "P6/mmm", "property": "magnetic ground state among collinear orders", "method": {"name": "r²SCAN", "program": "dft", "known_error": "On metals of V to Ni other than oxides and halides in our tests, it told rightly whether a magnet has a net moment or is an antiferromagnet in 82 of 96, made strong magnets' net moments 14% too large on average, and gave moments to 13 of 22 that have no magnetic order. Its competing phases and elements may have used any of our builds. Put on one zero, their energies agreed within 0.13 meV per atom in nine of ten, but about one magnetic run in fifty ended in another state."}, "notes": ["The moments are spins alone, and a site's is that within a sphere whose radius is about 0.4 of its atom's shortest bond.", "r²SCAN puts the magnetic metals Cr, Fe and Co too low in energy beside many of their compounds, so one that has been made can seem unstable, most of all where that element is among its competing phases.", "Plain r²SCAN's moments in the antiferromagnetic metals that we tested were about right where the measured ones are large, but 1 to 2 μB too high where those are about 2 μB or less. Plain r²SCAN also gives moments, small or large, to many metals that have no magnetic order."], "caution": "Some of these results are doubtful; see the notes after them.", "structure": {"cell": {"a": 4.872, "c": 4.11}, "sites": [["Y", "1a", 0, 0, 0], ["Co", "3g", 0.5, 0, 0.5], ["Cu", "2c", "1/3", "2/3", 0]], "relaxed_in": "r²SCAN", "starting_structure": "a calculated one from the Alexandria database"}, "values": {"magnetic_order": "antiferromagnetic", "kind_of_order_is_decided_in_this_method": true, "net_moment_μB_per_formula_unit": 0.0, "site_moments_μB": {"Co": [1.74, -1.74]}, "list_of_orders": [{"order": "the ground state's order (spins opposed in none of the Co–Co pairs at 2.43 Å, all at 4.13 Å and none at 4.20 Å)", "energy_meV_per_magnetic_atom": -7.1}, {"order": "parallel spins", "energy_meV_per_magnetic_atom": 0}, {"order": "spins opposed in 1/3 of the Co–Co pairs at 2.43 Å, none at 4.13 Å and 2/3 at 4.20 Å", "energy_meV_per_magnetic_atom": 98}, {"order": "spins opposed in 1/3 of the Co–Co pairs at 2.43 Å, all at 4.13 Å and 2/3 at 4.20 Å", "energy_meV_per_magnetic_atom": 134}]}, "ground_state": {"method": "r²SCAN", "program": "dft", "energy_above_hull_meV_per_atom": 43}, "notes_on_the_results": {"notes": ["By their coarse meshes of k-points, the list's energies can be several meV off.", "Spins are parallel out to 2.44 Å, and opposed in all of the Co–Co pairs at 4.11 Å and in none at 4.22 Å. The spins form alternating (001) layers, 4.1 Å apart.", "This is the lowest state found from nine collinear starts. The list's distances and energies, per Co, are from rougher runs with fewer k-points, on the structure relaxed from parallel spins. With the two compared states relaxed and with the full k-points, this state lies 10.3 meV per Co below parallel spins. The list leaves out further states, from +193 up."]}}